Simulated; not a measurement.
{"formula": "LiH", "space_group": "Fm-3m", "property": "refractive index and optical absorption", "method": {"name": "r²SCAN by independent particles, moved to HSE06's gap, without excitons, local fields, phonons or spin–orbit coupling", "program": "dft", "known_error": "In our tests on 54 crystals with direct gaps over 1.2 eV, it missed the refractive index measured below the gap by 3% on average, while Abbe numbers were about a quarter too high, and absorption near the edge was often only half the measured."}, "notes": ["The onsets share the error of HSE06's gap. In our tests on 150 semiconductors to which it gave 1 to 4 eV, HSE06 missed the measured gap by 0.3 eV on average, and was up to about 1 eV too narrow in ionic ones.", "The remaining notes are on the crystal's structure and ground state.", "The gap in r²SCAN is typically 20 to 30% too narrow, by our tests."], "caution": "The crystal's structure or ground state is in some doubt; see the notes after the results.", "structure": {"cell": {"a": 4.005}, "sites": [["Li", "4a", 0, 0, 0], ["H", "4b", 0.5, 0.5, 0.5]], "relaxed_in": "r²SCAN", "starting_structure": "a measured one, of the deuterated compound, from the Crystallography Open Database"}, "values": {"refractive_index_at_long_wavelengths": 1.92, "electronic_permittivity": 3.67, "refractive_index_at_589_nm": 2.0, "abbe_number": 15, "onset_of_direct_absorption_at_1_per_μm_eV": 3.97, "onset_above_band_gap_eV": 0.0, "onset_of_direct_absorption_at_10_per_μm_eV": 4.03, "direct_absorption_at_589_nm_per_μm": 0, "efficiency_of_an_ideal_solar_cell_0.5_μm_thick_by_direct_absorption_percent": 0.0}, "measured": ["The measured electronic permittivity is 3.61 (quoted by Plekhanov, arXiv:0907.3817, 2009).", "The measured refractive index is 1.9, extrapolated to infinite wavelength from visible light, at 25 °C, by refraction through prisms, on crystal fragments (quoted by Smith et al., 1962).", "An index that is measured with visible or near-infrared light lies above its long-wavelength limit, and the more so the nearer the light is to the gap.", "Measured: electronic permittivity 3.6 (table mostly at 300 K).", "Measured: electronic permittivity 3.6 (low temperature).", "Measured: electronic permittivity 3.6 (NaCl type, infrared reflectivity oscillator fit).", "Measured: refractive index 1.9847 (at 589.2 nm, 298 K, prism refraction)."], "ground_state": {"method": "r²SCAN", "program": "dft", "energy_above_hull_meV_per_atom": 0, "magnetic_order": "none"}, "notes_on_the_results": {"notes": ["Every transition is moved up by 0.34 eV, which makes the least direct gap 3.97 eV, as in HSE06. That is also its band gap.", "The transition across r²SCAN's least direct gap, at X, is allowed: its Kane energy 2|p|²/m is 8.29 eV, as a mean over polarisations.", "Up to 11 eV, the mean ε₂, smoothed, has a peak of 6.3 at 8.3 eV.", "The remaining notes are on the crystal's structure and ground state.", "Its volume ends 5% smaller than in the measured structure from which it began, which is beyond the usual error."]}, "run_times": {"this_property": ["HSE06 single point with band energies (2 atoms, 7×7×7 k-mesh, bands at 2 k-points): 4 s on 16 vCPUs (AMD EPYC).", "r²SCAN single point with independent-particle optics, 2 runs (2 atoms, 10×10×10 k-mesh): 2 s (6 empty bands) and 2 s (1 k-point for the optics, 4 empty bands) on 4 vCPUs (AMD EPYC).", "Together these used 80 vCPU-seconds."]}}